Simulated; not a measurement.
{"formula": "Fr2ThO3", "space_group": "C2/m", "property": "refractive index and optical absorption", "method": {"name": "r²SCAN by independent particles, moved to HSE06's gap, without excitons, local fields, phonons or spin–orbit coupling", "program": "dft", "known_error": "In our tests on 54 crystals with direct gaps over 1.2 eV, it missed the refractive index measured below the gap by 3% on average, while Abbe numbers were about a quarter too high, and absorption near the edge was often only half the measured."}, "notes": ["The onsets share the error of HSE06's gap. In our tests on 150 semiconductors to which it gave 1 to 4 eV, HSE06 missed the measured gap by 0.3 eV on average, and was up to about 1 eV too narrow in ionic ones.", "The remaining notes are on the crystal's structure and ground state.", "Nearly all the compounds of Fr from which the hull is built are copies of like elements' compounds, so a missing competing phase is likelier than usual.", "The gap in r²SCAN is typically 20 to 30% too narrow, by our tests.", "With spin–orbit coupling a gap in r²SCAN is usually too narrow, so it needn't be nearer the real one than the gap without."], "caution": "Some of these results are doubtful; see the notes after them.", "values": {"refractive_index_at_long_wavelengths": 1.95, "electronic_permittivity": 3.79, "refractive_index_at_589_nm": 1.99, "refractive_index_at_589_nm_by_polarisation": {"nearly perpendicular to the ab plane": 1.96, "at 5° from a": 2.0, "along b": 2.0}, "birefringence_at_long_wavelengths": 0.038, "birefringence_at_589_nm": 0.037, "abbe_number": 34, "onset_of_direct_absorption_at_1_per_μm_eV": 4.11, "onset_above_band_gap_eV": 0.37, "onset_of_direct_absorption_at_10_per_μm_eV": 5.29, "direct_absorption_at_589_nm_per_μm": 0, "efficiency_of_an_ideal_solar_cell_0.5_μm_thick_by_direct_absorption_percent": 0.1}, "structure": {"cell": {"a": 6.71, "b": 11.577, "c": 7.575, "beta": 107.31}, "sites": [["Fr", "2a", 0, 0, 0], ["Fr", "2d", 0, 0.5, 0.5], ["Fr", "4g", 0, 0.3392, 0], ["Th", "4h", 0, 0.1666, 0.5], ["O", "4i", 0.1415, 0, 0.6726], ["O", "8j", 0.229, 0.2094, 0.3229]], "relaxed_in": "r²SCAN", "starting_structure": "a guess, made by putting other elements into another crystal's structure, with its cell estimated from like compounds, by learned potentials and a fit to DFT's volumes"}, "ground_state": {"method": "r²SCAN", "program": "dft", "energy_above_hull_meV_per_atom": 34, "magnetic_order": "none"}, "notes_on_the_results": {"notes": ["Every transition is moved up by 0.67 eV, which makes the least direct gap 3.77 eV, as in HSE06. The band gap in HSE06 is 3.73 eV, and without phonons nothing is absorbed between the two.", "The transition across r²SCAN's least direct gap, at Γ, is weak: its Kane energy 2|p|²/m is 0.08 eV, as a mean over polarisations. The first transition at that point whose mean Kane energy is 1 eV or more lies 2.26 eV higher.", "Direct absorption that is under 1 per μm, but can still matter in a thick piece, begins at the least direct gap of 3.77 eV.", "Some polarisation reaches 1 per μm at 3.90 eV, and at 4.36 eV all of them do, a spread of 0.46 eV. The first polarisation lies nearly perpendicular to the ab plane and the last along b, 90° apart.", "Up to 11 eV, the mean ε₂, smoothed by 0.1 eV, has a peak of 4.6 at 7.1 eV.", "Spin–orbit coupling, which is left out, narrows the least direct gap by 0.12 eV, and may move the onsets by as much."]}, "run_times": {"this_property": ["HSE06 single point with band energies (12 atoms, 3×3×3 k-mesh, bands at 8 k-points): 25 s on 16 vCPUs (Intel Xeon).", "r²SCAN single point with independent-particle optics, 2 runs (12 atoms, 63 k-points): 55 s (1 k-point for the optics, 48 empty bands) and 11 min (77 empty bands, k·p interpolation between the k-points) on 4 vCPUs (Intel Xeon).", "Together these used 56 vCPU-minutes."]}}